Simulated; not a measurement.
{"formula": "Li4P2O8·4H2O", "space_group": "P2_1/c", "property": "effective masses", "method": {"name": "r²SCAN without spin–orbit coupling or phonons, as the bare bands' conductivity masses, averaged over each edge's carriers at 300 K", "program": "The DFT code and BoltzTraP2 26.3.1"}, "notes": ["A carrier's mass is the harmonic mean over directions.", "The distance to the next band is the least at one k-point, among the states within 0.1 eV of the edge.", "A density-of-states mass gives the effective density of states at 300 K, and can lie under the conductivity mass where a band isn't parabolic.", "Values are capped at 50 mₑ. A heavier mass is only rough, and the interpolation's noise can make it far too light.", "Coordinates of k are in the reciprocal axes of the conventional cell.", "The remaining notes are on the crystal's structure and ground state.", "The gap in r²SCAN is typically 20 to 30% too narrow, by our tests."], "caution": "Some of these results are doubtful; see the notes after them.", "structure": {"cell": {"a": 7.896, "b": 4.956, "c": 13.375, "beta": 112}, "sites": [["Li", "4e", 0.0069, 0.0561, 0.3222], ["Li", "4e", 0.3821, 0.5722, 0.2481], ["H", "4e", 0.2189, 0.0452, 0.5167], ["H", "4e", 0.2902, 0.4026, 0.4081], ["H", "4e", 0.2928, 0.6211, 0.9419], ["H", "4e", 0.483, 0.4889, 0.4187], ["P", "4e", 0.1831, 0.0499, 0.1503], ["O", "4e", 0.0664, 0.5719, 0.7056], ["O", "4e", 0.0958, 0.5482, 0.523], ["O", "4e", 0.1871, 0.1434, 0.6514], ["O", "4e", 0.2388, 0.0514, 0.4491], ["O", "4e", 0.3581, 0.5535, 0.3944], ["O", "4e", 0.3718, 0.5767, 0.6831]], "relaxed_in": "r²SCAN", "starting_structure": "a calculated one from the Materials Project"}, "values": {"electron_mass_mₑ": 8.5, "electron_masses_by_direction_mₑ": {"at 24° from [101]": 5.1, "along b": 11, "at 6° from [10−1]": 15}, "electron_density_of_states_mass_mₑ": 5.8, "effective_density_of_conduction_states_at_300_K_per_cm3": 3.5e+20, "conduction_bottom_at": "zone-boundary point k = (0.5, 0, 0)", "distance_to_the_next_conduction_band_eV": 0.0, "hole_mass_mₑ": 30, "hole_masses_by_direction_mₑ": {"along b": 10, "along a": "over 50", "normal to the ab plane": "over 50"}, "hole_density_of_states_mass_mₑ": 20, "effective_density_of_valence_states_at_300_K_per_cm3": 2.3e+21, "valence_top_at": "zone-boundary point k = (0, 0.5, 0)", "distance_to_the_next_valence_band_eV": 0.0}, "ground_state": {"method": "r²SCAN", "program": "dft", "energy_above_hull_meV_per_atom": 62, "magnetic_order": "none"}, "notes_on_the_results": {"notes": ["Holes, whose edge lies at the zone-boundary point k = (0, 0.5, 0): 10.3 mₑ along b, 360 along a and 1700 normal to the ab plane, with a harmonic mean of 29.9. Their density-of-states mass, with all bands and valleys, is 20.4 mₑ. Two bands meet at the edge."], "on_the_method": {"known_error": "We have no test on bands as narrow as its electrons' and holes', whose masses depend strongly on the functional, and whose real carriers often hop as small polarons."}}, "run_times": {"this_property": ["r²SCAN single point with band energies, 5 runs (52 atoms, 18 k-points): from 13 s (bands at 39 k-points) to 77 s (bands at 320 k-points) on 16 vCPUs (AMD EPYC), summing to 3.5 min.", "BoltzTraP2, band interpolation and Boltzmann transport (52 atoms, 8 bands, 160 irreducible k-points): 7 s on 4 vCPUs (AMD EPYC).", "Together these used 56 vCPU-minutes."]}}